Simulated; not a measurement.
{"formula": "Y4SnTe3", "space_group": "I4/mmm", "property": "surface energy and work function", "of": {"face": "(0 0 1)", "terminations": ["Y, with 2 Te at 0.10 Å beneath it as cut", "Y2SnTe, with Y at 3.00 Å beneath it as cut"]}, "method": {"name": "r²SCAN+rVV10 on a slab", "program": "dft", "known_error": "In our r²SCAN tests, work functions were 0.2 eV too low on average and up to 0.7 (37 faces of 16 crystals), and five elements' mean surface energies within 21% of measurement; compounds' are untested."}, "notes": ["The surface stress is rough: in our test on one face of a metal, it went from 0.8 to 1.9 N/m with the mesh and the thickness.", "The cut breaks 7.9 Y–Te (3.09 to 3.19 Å) and 2.6 Y–Sn (3.00 Å) bonds per nm², for the two new faces together.", "The slab's two sides differ, so its energy and stress are their means, and any pair of numbers is in the order of the terminations.", "The slab is bare and stoichiometric. A learned potential (PET-OMat) chose its cut and starting positions, from which r²SCAN+rVV10 relaxed it, with its middle held. A reconstruction may have been missed, and no other thickness was tried.", "The values leave out spin–orbit coupling."], "structure": {"cell": {"a": 6.15, "c": 12.377}, "sites": [["Y", "4c", 0, 0.5, 0], ["Y", "4e", 0, 0, 0.2422], ["Sn", "2a", 0, 0, 0], ["Te", "2b", 0, 0, 0.5], ["Te", "4d", 0, 0.5, 0.25]], "relaxed_in": "r²SCAN+rVV10", "starting_structure": "a calculated one from the Alexandria database", "slab": {"atoms": 24, "thickness_A": 18.6, "surface_cell": {"a": 6.15, "b": 6.15, "gamma": 90.0}}}, "values": {"mean_surface_energy_J_per_m2": 0.67, "work_function_eV": [2.94, 3.55], "mean_tensile_surface_stress_averaged_over_directions_N_per_m": 1.4, "outer_atoms_move_out_from_slab_middle_A": [{"Y": -0.37}, {"Y": -0.15, "Sn": 0.16, "Te": 0.06}]}, "ground_state": {"method": "r²SCAN+rVV10", "program": "dft", "energy_above_hull_meV_per_atom": 0, "magnetic_order": "none"}, "run_times": {"this_property": ["The learned potential PET-OMat, first guess at the structure, which DFT may not use (8 atoms): 11 s on 4 vCPUs (AMD EPYC).", "The learned potential PET-OMat, screening and relaxations of candidate slabs, 3 runs (at most 112 atoms): from 28 s (1 face) to 63 s (12 faces) on 16 vCPUs (Intel Xeon), summing to 2.2 min.", "r²SCAN+rVV10 relaxation in a fixed cell, 4 runs (cell with vacuum, 4 steps): from 42 s (24 atoms, 36 k-points) to 76 s (48 atoms, 18 k-points) on 16 vCPUs (Intel Xeon), summing to 3.7 min.", "r²SCAN+rVV10 single point, 8 runs: from 23 s (8 atoms, 972 k-points) to 94 s (48 atoms, 36 k-points, cell with vacuum) on 16 vCPUs (Intel Xeon), summing to 6.9 min.", "Together these used 3.4 vCPU-hours.", "These runs were for 4 cuts of its faces together."]}}